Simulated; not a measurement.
{"formula": "ZrMo2O8", "space_group": "Pmn2_1", "property": "surface energy and band edges", "of": {"face": "(0 1 1)", "terminations": ["O, with O at 0.79 Å, Mo at 1.37 Å and 2 O at 2.39 Å beneath it as cut", "O, with O at 0.98 Å, Mo at 1.81 Å and O at 2.16 Å beneath it as cut"]}, "method": {"name": "r²SCAN on a slab", "program": "dft"}, "notes": ["The cut isn't flat, but goes round some atoms.", "The cut breaks 2.9 Zr–O (2.05 to 2.11 Å) bonds per nm², for the two new faces together.", "The slab's two sides differ, so its energy and stress are their means, and any pair of numbers is in the order of the terminations.", "The slab is bare and stoichiometric. A learned potential (PET-OMat) chose its cut.", "The remaining notes are on the crystal's structure and ground state.", "A real form can lie above another if it is made at high pressure or temperature. DFT can also misrank two forms, as r²SCAN puts rutile above anatase, and hcp Co above bcc.", "In a wide-gap oxide of Ti, V, Nb, Ta, Mo or W, the gap in r²SCAN is typically 0 to 15% below the measured edge of absorption, by our tests."], "caution": "Some of these results are doubtful; see the notes after them.", "structure": {"cell": {"a": 5.908, "b": 7.34, "c": 9.195}, "sites": [["Zr", "2a", 0, 0.2389, 0], ["Mo", "2a", 0, 0.0781, 0.4012], ["Mo", "2a", 0, 0.5459, 0.6759], ["O", "2a", 0, 0.127, 0.2119], ["O", "2a", 0, 0.2757, 0.4992], ["O", "2a", 0, 0.3495, 0.7952], ["O", "2a", 0, 0.724, 0.7926], ["O", "4b", 0.2433, 0.9454, 0.447], ["O", "4b", 0.2455, 0.4197, 0.0725]], "relaxed_in": "r²SCAN", "starting_structure": "a calculated one from the Materials Project", "slab": {"atoms": 66, "thickness_A": 17.2, "surface_cell": {"a": 5.91, "b": 11.77, "gamma": 90.0}}}, "values": {"mean_surface_energy_J_per_m2": null, "ionisation_energy_eV": null, "electron_affinity_eV": null}, "ground_state": {"method": "r²SCAN", "program": "dft", "energy_above_hull_meV_per_atom": 8, "magnetic_order": "none"}, "notes_on_the_results": {"notes": ["As cut, the slab has an electric field inside, from a polar cut or from charge that passes between its sides, and it wasn't relaxed. Another termination of this face needn't have one. Such a field tilts a slab's levels, and makes its energy depend on its thickness. So its figures are unreliable, and none is given as a value.", "The remaining notes are on the crystal's structure and ground state.", "The crystal lies 8 meV per atom above another structure of this formula, a measured one (COD 1540280) in space group C2/c."], "on_the_method": {"known_error": "None applies, since it gives no value."}}, "run_times": {"this_property": ["The learned potential PET-OMat, first guess at the structure, which DFT may not use (22 atoms): 11 s on 4 vCPUs (Intel Xeon).", "The learned potential PET-OMat, screening and relaxations of candidate slabs, 5 runs (at most 128 atoms): from 2.6 min (1 face) to 8.1 min (13 faces) on 16 vCPUs, summing to 20 min.", "r²SCAN single point, 14 runs: from 34 s (66 atoms, 4 k-points, cell with vacuum) to 8.8 min (66 atoms, 80 k-points, cell with vacuum) on 16 vCPUs (AMD EPYC), summing to 38 min.", "r²SCAN single point, 6 runs: from 22 s (22 atoms, 36 k-points) to 97 s (44 atoms, 6 k-points, cell with vacuum) on 4 vCPUs (AMD EPYC), summing to 3.9 min.", "r²SCAN relaxation in a fixed cell, 6 runs (cell with vacuum): from 4.8 min (66 atoms, 4 k-points, 8 steps) to 29 min (132 atoms, 4 k-points, 10 steps) on 16 vCPUs (AMD EPYC), summing to 86 min.", "r²SCAN single point with band energies, 3 runs (cell with vacuum): from 4.3 min (66 atoms, 12 k-points, bands at 18 k-points) to 21 min (132 atoms, 6 k-points, bands at 12 k-points) on 16 vCPUs (AMD EPYC), summing to 36 min.", "r²SCAN single point with band energies, 2 runs (22 atoms, bands at 1 k-point): 22 s (18 k-points) and 23 s (24 k-points) on 4 vCPUs (AMD EPYC).", "HSE06 single point with band energies (22 atoms, 18 k-points, bands at 4 k-points): 70 s on 16 vCPUs (AMD EPYC).", "HSE06 single point (44 atoms, 6 k-points, cell with vacuum): 13 min on 16 vCPUs (AMD EPYC).", "HSE06 single point, 2 runs (cell with vacuum): 23 min (66 atoms, 4 k-points) and 49 min (88 atoms, 2 k-points) on 32 vCPUs (AMD EPYC).", "Together these used 90 vCPU-hours.", "These runs were for 5 cuts of its faces together."]}}